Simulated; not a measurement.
{"formula": "Tb2Mn3Cu9P7", "space_group": "P-6", "property": "Bader charges", "method": {"name": "r²SCAN, with Bader's analysis of the density", "program": "our DFT code", "known_error": "In our tests on ten compounds of lanthanides with 4f in the core, our DFT code's charge on the lanthanide was 0.03 to 0.08 e higher than VASP's, and no other element's differed by more."}, "notes": ["Sites are numbered by element in the order of the structure's list, and are given only where an element's atoms differ by 0.05 e or more.", "A Bader charge is not an oxidation state: in a salt it's usually smaller, and in an alloy it also counts how the atoms share the space.", "Our own script averages the atoms' charges, and gives any maximum of the density on a bond between two like atoms of a non-metal or metalloid to those atoms.", "Electrons between the atoms, as in an electride, count as an atom's unless the density has a maximum there.", "The remaining notes are on the crystal's structure and ground state.", "Tb is calculated as trivalent, with its 4f electrons held in the core, so their moment and levels are left out. Its PAW file is pslibrary's, regenerated with an added f projector that was set by agreement with VASP.", "r²SCAN can give a metal moments that are too large, or that the real one lacks, and can choose the wrong order."], "caution": "The crystal's structure or ground state is in some doubt; see the notes after the results.", "structure": {"cell": {"a": 9.529, "c": 3.78}, "sites": [["Tb", "1a", 0, 0, 0], ["Tb", "1d", "1/3", "2/3", 0.5], ["Mn", "3j", 0.4464, 0.2055, 0], ["Cu", "3j", 0.0959, 0.7219, 0], ["Cu", "3k", 0.0448, 0.2855, 0.5], ["Cu", "3k", 0.5004, 0.4495, 0.5], ["P", "1f", "2/3", "1/3", 0.5], ["P", "3j", 0.0826, 0.4596, 0], ["P", "3k", 0.2468, 0.2062, 0.5]], "relaxed_in": "r²SCAN", "starting_structure": "a measured one from the Crystallography Open Database"}, "values": {"mean_charges_e": {"Tb": 1.67, "Mn": 0.99, "Cu": 0.18, "P": -1.14}, "charges_of_unlike_sites_e": {"P1": -1.22, "P2": -1.11, "P3": -1.14}, "mean_basin_volumes_Å3": {"Tb": 15.8, "Mn": 11.1, "Cu": 11.7, "P": 18.2}}, "ground_state": {"method": "r²SCAN", "program": "our DFT code", "energy_above_hull_meV_per_atom": 0, "magnetic_order_without_4f_moments": "ferrimagnetic", "kind_of_order_is_decided_in_this_method": false}, "notes_on_the_results": {"notes": ["The remaining notes are on the crystal's structure and ground state.", "The magnetic order is undecided, since the lowest states are too close to rank with confidence.", "A non-collinear magnetic order, of which none was calculated, is likely to be lower.", "In its magnetic order, a distortion shifts atoms by up to 0.03 Å, which is averaged out in the structure that is given."]}, "run_times": {"this_property": ["Our DFT code, r²SCAN single point with Bader charges (21 atoms, 468 k-points, spin-polarised): 7.0 min on 16 vCPUs (AMD EPYC)."]}}